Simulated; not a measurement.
{"subject": "Diffusion of one Ag adatom on Pd(100)", "series": ["Adatoms on Pd(100), in which the adatom changes", "Ag adatoms on metals' fcc (100) faces, in which the substrate's metal changes"], "substrate": "The cell has Pd₈₀ and one adatom, in 10.96 × 10.96 Å at 90°, and is 23.2 Å high. It was cut from the fcc crystal (a = 3.875 Å in PBEsol), with close-packed rows along x, and its lowest 32 atoms are held. The clean slab was relaxed in each semilocal method, also from one random shake, which found nothing lower by over 0.02 eV. No other reconstruction was tried, whatever the real face does.", "method": {"PBEsol": "Plane-wave PAW in the DFT code, with a cutoff of 420 eV (the middle of a smooth one), 3 × 3 k-points centred on Γ, Gaussian smearing of 0.15 eV extrapolated to zero, and a dipole correction. Sites and saddles were run without spin, unless a test of each found a lower magnetic state. Each site and saddle is converged to 0.03 eV/Å on DFT's own forces, and each saddle's DFT curvature along its path is negative or nearly zero, unless a doubt says otherwise. Forces had an SCF tolerance of 1e-6 eV an atom, which is looser than the default. Each energy had the default, and the program's search for lower electronic states. In a magnetic slab that search keeps the order of the slab's moments.", "r²SCAN+rVV10": "Converged in the same way at its own lattice constant (+0.4%), with a cutoff of 450 eV. Its points began at PBEsol's, and it had no search of its own for other sites or paths.", "RPBE": "Converged in the same way at its own lattice constant (+2.7%), with a cutoff of 420 eV. Its points began at PBEsol's, and it had no search of its own for other sites or paths.", "search": "The learned potential PET-MAD-S v1.6.0, corrected to this case's 7 PBEsol points, proposed the structures. From 5 unlike places it found 1 site and traced 1 path between sites, and 2 exchanges with one surface atom, of which DFT followed the lowest if it came within about 0.6 eV of the hops. Every energy here is DFT's, but which sites a saddle joins, and the stability of each point in other directions, rest on that corrected potential. An exchange that DFT didn't follow can still end far below the adatom's lowest site.", "left_out": "The energies have no zero-point or thermal part, and no spin–orbit coupling. The cell is neutral, and the surface has no defects but those named."}, "known_errors": ["Against 87 measured barriers on flat faces, mostly of metals, r²SCAN+rVV10's median error is 26% (0.08 eV), more often too high than too low, which misses our mark of 20%. Between cases that share an adatom or a substrate and differ by over 0.1 eV, it has the right order in 169 of 186 pairs, with a mean error of 47% of the mean difference. The measurements have errors too, and those of different laboratories sometimes differ severalfold. On the 67 that all three have, the median errors are 25% in r²SCAN+rVV10, 26% in PBEsol and 19% in RPBE.", "Against 26 measured adsorption energies of metal atoms, nearly all on metals, r²SCAN+rVV10's median error is 26% (0.53 eV; always guessing the measured median gives 15%), and it binds too strongly in 21. That misses our mark of 10%.", "A harder search from other starts, begun on another potential, was made for 24 random cases of this sort. It changed none of 31 barriers by over 0.03 eV, and 2 more had a value in only one of the searches. Rearranged structures are only met by chance, and it met one over 0.1 eV below the usual search's lowest in 1 of those cases. In one its lowest site was 1.6 eV (20%) higher.", "In 15 random cases on flat metals, two more layers with a finer k-mesh and more vacuum changed barriers by a mean of 0.01 eV (2% of their mean size) and at most 0.03 eV, and adsorption energies by a mean of 0.04 eV (1% or less of their mean size) and at most 0.14 eV. In 1 case the larger cell gave no barrier. In one more the two cells' lowest sites were unlike structures, 2.8 eV apart.", "In 11 random cases on flat metals, a wider cell changed barriers by a mean of 0.01 eV (3% of their mean size) and at most 0.07 eV, and adsorption energies by a mean of 0.04 eV (1% of their mean size) and at most 0.11 eV. In one more the two cells' lowest sites were unlike structures, 1.1 eV apart."], "meanings": "An adsorption energy is from the clean slab and the free atom, and is negative where the atom binds. A barrier for hopping is the highest saddle on the lowest route that was found from the adatom's lowest site to a copy of it, less that site's energy. A structure counts as rearranged, and not as a site, if an atom of the slab has left its place, or if the adatom lies over 2 Å below where it would touch the slab from above (by covalent radii).", "doubts": ["Some of these results are doubtful; see the notes after them."], "energies_eV": {"barrier for hopping, in the easiest direction": {"PBEsol": 0.562, "r²SCAN+rVV10": 0.532, "RPBE": 0.404}, "adsorption energy": {"PBEsol": -3.066, "r²SCAN+rVV10": -3.121, "RPBE": -2.138}}, "agreement_between_methods": ["The barrier for hopping spans 0.158 eV among these 3 methods, or 32% of their mean size.", "The adsorption energy spans 0.983 eV among these 3 methods, or 35% of their mean size.", "They agree on the sign of each energy that more than one of them gives."], "rates_per_second": {"about": "At 25, 100, 250 and 400 °C, for crossing one copy of that saddle from the site that its barrier counts from, by transition-state theory with no tunnelling or recrossing. Every method takes PBEsol's prefactors, which treat the adatom alone, on a held slab, as a quantum harmonic oscillator. The prefactors haven't been checked against measurements, and an error of 0.1 eV in a barrier changes a rate 49-fold at 25 °C and 5.6-fold at 400 °C.", "hopping, in the easiest direction": {"prefactor": "2.6e12, 2.6e12, 2.6e12, 2.6e12 (from vibrations of 2.7, 2.7 and 3.8 THz at the site, and 2.5 and 4.1 THz across the saddle)", "PBEsol": "8.3e2, 6.7e4, 1.0e7, 1.6e8", "r²SCAN+rVV10": "2.7e3, 1.7e5, 2.0e7, 2.7e8", "RPBE": "3.9e5, 9.1e6, 3.3e8, 2.5e9", "fastest_over_slowest": "4.7e2, 1.4e2, 33, 15"}}, "routes_in_PBEsol": {"barrier for hopping, in the easiest direction": "Routes of this height span the whole plane. On the corrected potential one of them has 1 move, of 2.7 Å, and advances by (2.7, 0.0) Å."}, "sites_and_saddles_in_PBEsol": {"lowest site": {"place": "a fourfold hollow", "nearest_neighbours_A": "4 Pd at 2.70", "height_over_the_clean_slab's_outermost_atom_A": 1.83, "most_displaced_atom_of_the_slab": "Pd, by 0.05 Å", "adatom's_Bader_charge_e": 0.13, "adatom's_Hirshfeld_moment_muB": 0.0, "change_in_the_work_function_eV": -0.27, "atoms_around_the_adatom_A": "Ag 0.00 0.00 0.00; Pd 1.40 1.40 -1.82; Pd -1.40 -1.40 -1.82; Pd -1.41 1.40 -1.82; Pd 1.40 -1.41 -1.82; Pd 0.00 0.00 -3.71"}, "saddle of the hop": {"energy_over_the_lowest_site_eV": 0.562, "place": "a bridge", "nearest_neighbours_A": "2 Pd at 2.60", "height_over_the_clean_slab's_outermost_atom_A": 2.12, "most_displaced_atom_of_the_slab": "Pd, by 0.08 Å", "adatom's_Bader_charge_e": 0.16, "adatom's_Hirshfeld_moment_muB": 0.0, "change_in_the_work_function_eV": -0.38, "adatom's_rough_share_of_the_motion_along_the_path": 0.96, "atoms_around_the_adatom_A": "Ag 0.00 0.00 0.00; Pd -1.43 0.00 -2.17; Pd 1.43 0.00 -2.17; Pd -1.37 -2.73 -2.09; Pd 1.37 -2.73 -2.09; Pd -1.37 2.73 -2.09; Pd 1.37 2.73 -2.09"}}, "clean_surface": {"work_function_eV": {"PBEsol": 5.24, "r²SCAN+rVV10": 5.14, "RPBE": 4.89}, "top_layer's_d_band_centre_from_the_Fermi_level_eV": {"PBEsol": {"Pd": -1.73}}, "largest_Hirshfeld_moment_of_an_atom_muB": {"PBEsol": 0.0, "r²SCAN+rVV10": 0.47, "RPBE": 0.32}}, "free_atom": {"moment_muB": {"PBEsol": 1.0, "r²SCAN+rVV10": 1.0, "RPBE": 1.0}}, "notes_on_the_results": {"doubts": ["The clean slab is magnetic in r²SCAN+rVV10 (up to 0.47 μB on an atom) and RPBE (up to 0.32 μB on an atom), but not in PBEsol. That magnetism may be an error of the functional, which its values then carry."]}, "run_times": ["r²SCAN+rVV10 relaxation of a bulk metal in the DFT code (1 atoms): 9 s on 8 vCPUs (AMD EPYC).", "r²SCAN+rVV10 relaxation of a clean slab (80 atoms): 1,175 s on 16 vCPUs (AMD EPYC).", "PBEsol relaxation of a bulk metal in the DFT code (1 atoms): 7 s on 8 vCPUs (AMD EPYC).", "PBEsol relaxation of a clean slab, 2 runs (80 atoms): 53 to 284 s each on 16 vCPUs (AMD EPYC).", "search for sites and paths on the learned potential PET-MAD-S v1.6.0 (81 atoms): 206 s on 8 vCPUs (Intel Xeon).", "PBEsol single points that steer the search in the DFT code (81 atoms): 104 s on 16 vCPUs (AMD EPYC).", "search for sites and paths on the learned potential PET-MAD-S v1.6.0, corrected to the DFT points so far, 5 runs (81 atoms): 61 to 306 s each on 8 vCPUs (AMD EPYC, Intel Xeon).", "PBEsol points that settle a minimum, and its search for lower states, in the DFT code (81 atoms): 264 s on 16 vCPUs (AMD EPYC).", "PBEsol points that settle a saddle, and its search for lower states, in the DFT code (81 atoms): 316 s on 16 vCPUs (AMD EPYC).", "PBEsol single point of a clean slab, with the search for lower states, in the DFT code (80 atoms): 264 s on 16 vCPUs (AMD EPYC).", "PBEsol states of a free atom in the DFT code (1 atoms): 9 s on 8 vCPUs (AMD EPYC).", "PBEsol single points for the adatom's vibrations in the DFT code, 2 runs (81 atoms): 136 to 139 s each on 16 vCPUs (AMD EPYC).", "r²SCAN+rVV10 single point of a clean slab, with the search for lower states, in the DFT code (80 atoms): 378 s on 16 vCPUs (AMD EPYC).", "r²SCAN+rVV10 states of a free atom in the DFT code (1 atoms): 28 s on 8 vCPUs (AMD EPYC).", "r²SCAN+rVV10 points that settle a minimum, and its search for lower states, in the DFT code (81 atoms): 322 s on 16 vCPUs (AMD EPYC).", "r²SCAN+rVV10 points that settle a saddle, and its search for lower states, in the DFT code (81 atoms): 375 s on 16 vCPUs (AMD EPYC).", "RPBE relaxation of a bulk metal in the DFT code (1 atoms): 12 s on 8 vCPUs (AMD EPYC).", "RPBE relaxation of a clean slab, 2 runs (80 atoms): 61 to 484 s each on 16 vCPUs (AMD EPYC).", "RPBE single point of a clean slab, with the search for lower states, in the DFT code (80 atoms): 442 s on 16 vCPUs (AMD EPYC).", "RPBE states of a free atom in the DFT code (1 atoms): 10 s on 8 vCPUs (AMD EPYC).", "RPBE points that settle a minimum, and its search for lower states, in the DFT code (81 atoms): 316 s on 16 vCPUs (AMD EPYC).", "RPBE points that settle a saddle, and its search for lower states, in the DFT code (81 atoms): 365 s on 16 vCPUs (AMD EPYC)."]}